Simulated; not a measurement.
{"series": "A molecule breaks one of a surface atom's bonds (the etchant: H₂O₂; the proton's relay: none; the surface: Si(100)-(2×1), with one H on each dimer atom; the site: 1; the bond: to *SiH (a dimer bond); the atom's end groups: H; the atom's bonds to the solid: 3)", "what_changes": "the reacting element", "about": "These values are gathered from the members' own records, and the series may have further members that aren't given here. A pair of members is compared in the methods that have both. The methods disagree on it if two put it in opposite orders, each by more than any stated margin, and it's otherwise too close to tell if one is within that margin. Signs are counted likewise. A percentage is null where the mean size is within the margin. Agreement between methods doesn't show that they're right.", "quantities": [{"quantity": "the reaction energy, in eV", "methods_and_checks": ["Plane-wave PAW DFT on slabs in the DFT code, with no zero-point terms. A learned potential proposed the structures, r²SCAN+rVV10 converged them, and any other method is a single point on those. Where 17 saddles from the same search were set against experiments, mostly for small molecules on silicon and metals, r²SCAN+rVV10's energy from the gas was off by 0.38 eV on average (70% of their mean size), and too low in 16. Against seven measured activation energies of eliminations from silanes, halodisilanes and germanes in the gas, r²SCAN+rVV10 with zero-point terms was off by 0.18 eV on average (8%), and missed our mark on the changes between like reactions (0.28 eV off, or about 100% of their mean size). On those molecules ωB97M-V (7%) and CCSD(T) (5%) met our marks. The highest step of one atom's removal didn't predict the measured activation energies of eight whole etches of Si and SiO₂, and missed our mark. Three of those, all by halogens or their atoms, had a stage for which no path to a stable product was found, and the other five were off by 0.8 eV on average (about 80%). RPBE has no dispersion term, so can put a state that dispersion binds, as it does a large adsorbed molecule, far too high. The methods' agreement is therefore also counted without it."], "members": [{"member": "C", "note": "Its own record lists a doubt. A search for the etchant's first reaction there has a record of its own.", "r²SCAN+rVV10": -4.03, "HSE06-D3(BJ)": -3.96, "rev-vdW-DF2": -3.82, "RPBE": -3.22, "ωB97M-V": -4.01}, {"member": "Ge", "note": "Its own record lists a doubt. A search for the etchant's first reaction there has a record of its own.", "r²SCAN+rVV10": -4.58, "HSE06-D3(BJ)": -4.45, "rev-vdW-DF2": -4.32, "RPBE": -3.71, "ωB97M-V": -4.6}, {"member": "Si", "note": "Its own record lists a doubt. It's to the lowest product found. The path's own is -5.04 eV in r²SCAN+rVV10.", "r²SCAN+rVV10": -5.28, "HSE06-D3(BJ)": -5.14, "rev-vdW-DF2": -4.98, "RPBE": -4.32}], "agreement": {"margin": 0.03, "all methods but RPBE": {"on_each_member's_sign": {"agree": 3, "disagree": 0}, "on_each_pair's_order": {"agree": 3, "disagree": 0}}, "all methods": {"on_each_member's_sign": {"agree": 3, "disagree": 0}, "on_each_pair's_order": {"agree": 3, "disagree": 0}}, "HSE06-D3(BJ) against r²SCAN+rVV10": {"on_each_member's_sign": {"agree": 3, "disagree": 0}, "on_each_pair's_order": {"agree": 3, "disagree": 0}, "mean_difference": 0.113, "mean_absolute_difference_as_percent_of_the_mean_size": 2.4, "mean_absolute_difference_in_changes_between_members_as_percent_of_their_mean_size": 5.6}, "rev-vdW-DF2 against r²SCAN+rVV10": {"on_each_member's_sign": {"agree": 3, "disagree": 0}, "on_each_pair's_order": {"agree": 3, "disagree": 0}, "mean_difference": 0.257, "mean_absolute_difference_as_percent_of_the_mean_size": 5.5, "mean_absolute_difference_in_changes_between_members_as_percent_of_their_mean_size": 7.2}, "ωB97M-V against r²SCAN+rVV10": {"on_each_member's_sign": {"agree": 2, "disagree": 0}, "on_each_pair's_order": {"agree": 1, "disagree": 0}, "mean_difference": 0.0, "mean_absolute_difference_as_percent_of_the_mean_size": 0.5, "mean_absolute_difference_in_changes_between_members_as_percent_of_their_mean_size": 7.3}, "RPBE against r²SCAN+rVV10": {"on_each_member's_sign": {"agree": 3, "disagree": 0}, "on_each_pair's_order": {"agree": 3, "disagree": 0}, "mean_difference": 0.88, "mean_absolute_difference_as_percent_of_the_mean_size": 19.0, "mean_absolute_difference_in_changes_between_members_as_percent_of_their_mean_size": 12.0}}}, {"quantity": "the adsorption energy, in eV", "methods_and_checks": ["Plane-wave PAW DFT on slabs in the DFT code, with no zero-point terms. A learned potential proposed the structures, r²SCAN+rVV10 converged them, and any other method is a single point on those. Where 17 saddles from the same search were set against experiments, mostly for small molecules on silicon and metals, r²SCAN+rVV10's energy from the gas was off by 0.38 eV on average (70% of their mean size), and too low in 16. Against seven measured activation energies of eliminations from silanes, halodisilanes and germanes in the gas, r²SCAN+rVV10 with zero-point terms was off by 0.18 eV on average (8%), and missed our mark on the changes between like reactions (0.28 eV off, or about 100% of their mean size). On those molecules ωB97M-V (7%) and CCSD(T) (5%) met our marks. The highest step of one atom's removal didn't predict the measured activation energies of eight whole etches of Si and SiO₂, and missed our mark. Three of those, all by halogens or their atoms, had a stage for which no path to a stable product was found, and the other five were off by 0.8 eV on average (about 80%). RPBE has no dispersion term, so can put a state that dispersion binds, as it does a large adsorbed molecule, far too high. The methods' agreement is therefore also counted without it."], "members": [{"member": "Ge", "note": "Its own record lists a doubt. A search for the etchant's first reaction there has a record of its own.", "r²SCAN+rVV10": -0.31, "HSE06-D3(BJ)": -0.27, "rev-vdW-DF2": -0.27, "RPBE": 0.15, "ωB97M-V": -0.3}, {"member": "Si", "note": "Its own record lists a doubt.", "r²SCAN+rVV10": -0.3, "HSE06-D3(BJ)": -0.27, "rev-vdW-DF2": -0.27, "RPBE": 0.14}], "agreement": {"margin": 0.03, "all methods but RPBE": {"on_each_member's_sign": {"agree": 2, "disagree": 0}, "on_each_pair's_order": {"agree": 0, "disagree": 0, "too_close_to_tell": 1}}, "all methods": {"on_each_member's_sign": {"agree": 0, "disagree": 2}, "on_each_pair's_order": {"agree": 0, "disagree": 0, "too_close_to_tell": 1}}, "HSE06-D3(BJ) against r²SCAN+rVV10": {"on_each_member's_sign": {"agree": 2, "disagree": 0}, "on_each_pair's_order": {"agree": 0, "disagree": 0, "too_close_to_tell": 1}, "mean_difference": 0.035, "mean_absolute_difference_as_percent_of_the_mean_size": 11.5, "mean_absolute_difference_in_changes_between_members_as_percent_of_their_mean_size": null}, "rev-vdW-DF2 against r²SCAN+rVV10": {"on_each_member's_sign": {"agree": 2, "disagree": 0}, "on_each_pair's_order": {"agree": 0, "disagree": 0, "too_close_to_tell": 1}, "mean_difference": 0.035, "mean_absolute_difference_as_percent_of_the_mean_size": 11.5, "mean_absolute_difference_in_changes_between_members_as_percent_of_their_mean_size": null}, "RPBE against r²SCAN+rVV10": {"on_each_member's_sign": {"agree": 0, "disagree": 2}, "on_each_pair's_order": {"agree": 0, "disagree": 0, "too_close_to_tell": 1}, "mean_difference": 0.45, "mean_absolute_difference_as_percent_of_the_mean_size": 147.5, "mean_absolute_difference_in_changes_between_members_as_percent_of_their_mean_size": null}}}]}